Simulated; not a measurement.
{"property": "formation energy and charge levels of a defect in a 2D semiconductor or insulator", "host": "monolayer ZrSe₂ (1T)", "formula": "ZrSe2", "defect": "the atoms of O₂ on a site of Se", "symbol": "O₂_Se", "series": ["Groups on a site of Se, in monolayer ZrSe₂, with what is put in changing", "Monolayers with O₂ on the site of an anion, with the host changing"], "method": "Plane-wave PAW DFT in our DFT code, on a free-standing monolayer that repeats only in its plane, with no symmetry and no vibrations. r²SCAN+rVV10 made 107 rough relaxations in a cell of 36 sites at one k-point, from different sites, remade bonds, random moves and net spins, and from the lowest neutral shapes among 120 relaxations in the learned potential PET-MAD and in another. r²SCAN+rVV10 relaxed the lowest few at each charge in the main cell of 108 sites at Γ, and HSE06, which has no dispersion here, relaxed the lowest few of those, and each charge's shape at the next. r²SCAN+rVV10 also tried HSE06's lowest. rev-vdW-DF2 relaxed only r²SCAN+rVV10's lowest, or failing that HSE06's. Each of these three functionals has its own lattice, which is held. Forces were brought under 0.025 eV/Å. The charges from −2 to +2 were tried. The screened hybrid is a single point on HSE06's structure. It is r²SCAN with a share of exact exchange that follows the sheet's calculated screening, from 7% at short range to 100% at long range. Spin–orbit coupling is only in the values that name it, which are single points with any moment along the normal. Each listed charge's lowest state in the main cell was tested by our DFT code's search for lower electronic states. A charged cell is corrected to a lone defect by our own form of the dielectric-slab correction (after Komsa and others, Phys. Rev. X 4, 031044), with r²SCAN+rVV10's static polarisabilities and the far atoms' potentials.", "lab_check_and_known_error": "This kind missed its lab check for levels, sites and ionisation energies, and passed it for the type of doping. The levels were measured by tunnelling in Mo and W dichalcogenides on substrates, while these sheets are free, and are themselves uncertain by 0.1 to 0.35 eV. With spin–orbit shifts added, HSE06's one-electron levels missed 21 measured depths by 0.30 eV on average (14% of the gap, against a mark of 10%), mostly by being shallower, and ordered 87% of clearly different pairs rightly. Its charge transition levels missed 12 by 0.29 eV (15%), the screened hybrid's by 0.27 (14%), and both ordered only 55% rightly. HSE06 had the measured type of doping in 24 of 26 cases, and the site, shape or spin in 10 of 14, some of them measured on thicker crystals, and two hosts' ionisation energies missed by 3% on average. Before doubtful measurements were set aside those were 25 of 29, 10 of 15 and, for three hosts, 6%. No formation energy was checked against a measurement. In r²SCAN+rVV10, and mostly in Mo and W dichalcogenides, a cell about twice as large moved formation energies and levels by 0.02 eV on average (under 1% of the mean energy or gap), though a shallow carrier's can move by 0.2. In that functional VASP repeated 49 formation energies to 0.02 eV on average (0.7% of their mean size), and 99 levels to under 0.01 eV (0.3% of the gap). In 59 cases from across this kind, a search with three times the starts found an HSE06 state that was over 0.1 eV lower (4% of a typical gap) at 10 of 195 charges, by up to 0.85 eV, though at none in a Mo or W dichalcogenide.", "definitions": "A defect counts as named while its guests stay near their sites and no other atom leaves its own by most of a bond. Other defects of the same atoms, such as swaps, weren't searched in full. Charge transition levels are thermodynamic, between the lowest shapes and spins found at each charge, and include the weakly screened energy of charging a sheet in vacuum. Of the band gaps, only the screened hybrid's and G₀W₀'s have that energy too, so a level just beyond another method's edge (a negative depth) can be inside a free sheet's gap. The screened hybrid's depths can be a few tenths of an eV too large, as its gap is mostly wider than G₀W₀'s and lacks spin–orbit coupling. A substrate or a dielectric would narrow the gap, and make donors and acceptors shallower. A carrier spreads over the cell if its mean weight on the outer half of the atoms is over 60% of that on all. A charge that is only such a carrier isn't counted, and a method that doesn't hold a charge has no value for its levels. A defect that is positive at mid-gap acts as a donor, and one that is negative as an acceptor, while a neutral one may still be a deep trap. There two charges are given where a level lies within 0.1 eV, and a neutral defect's spread carrier counts as given up. The screening length is 2π times the in-plane polarisability. One-electron levels are Kohn–Sham eigenvalues above that method's valence band, aligned by the far atoms with no charge correction. They're among the ten bands on either side of the last filled one, less those that spread over the cell. Without spin or spin–orbit coupling each holds two electrons. HSE06's solid reservoirs have r²SCAN+rVV10's cells, which are scaled to its own minimum unless they hold layers, chains or molecules. In a limit that is rich in one of the host's elements, the monolayer sets the other's, and no further compound is considered. A method in which the monolayer is unstable against its elements has no such limits. Heights count from the bent sheet, and nearest atoms are in Å from the defect's middle, with z along the normal. Moments are Hirshfeld's. A small v is a vacancy.", "notes": ["In HSE06 and r²SCAN+rVV10 neutral O₂_Se is metastable, since the same atoms are lower as another defect, which is described at the end. No barrier between them was calculated, and no other neutral value is of that form.", "In HSE06 the level to the charge +1 lies well inside the valence band, and isn't listed."], "host_values": {"lattice_constants_Å": {"HSE06": [3.792], "r²SCAN+rVV10": [3.793], "rev-vdW-DF2": [3.777]}, "bonds_in_HSE06_Å": {"Zr–Se": [2.69]}, "band_gap_eV": {"HSE06": 1.21, "screened hybrid": 1.82, "r²SCAN+rVV10": 0.84, "rev-vdW-DF2": 0.46, "r²SCAN+rVV10 with spin–orbit coupling": 0.69, "G₀W₀ from r²SCAN, on HSE06's structure": 1.74}, "valence_band_from_the_vacuum_eV": {"HSE06": -6.18, "screened hybrid": -6.5, "r²SCAN+rVV10": -5.99, "rev-vdW-DF2": -5.76, "r²SCAN+rVV10 with spin–orbit coupling": -5.83}, "static_screening_length_in_r²SCAN+rVV10_Å": 169.1, "carriers_trapped_by_the_perfect_sheet": {"about": "In the same cells and methods, the sheet with no defect was searched for a pair of holes or of electrons that traps itself, from joined atoms and broken bonds, and in HSE06 for a single carrier, from a few distortions. A positive depth means that they are lower trapped than in the band, and a negative one that the state is metastable. No barrier to trapping was calculated, and none of this was checked against a measurement.", "states": [{"carriers": "two holes", "structure_in_HSE06": "Of the host's atoms, these have drawn together: Se–Se from 3.79 to 2.39 Å. Of the host's atoms, these have drawn apart: Se–Zr from 2.69 to 3.69 Å (×2). The sheet bends by 0.3 Å across the cell.", "transition": "(+2/0)", "above_the_valence_band_eV": {"HSE06": -0.48, "screened hybrid": -0.25, "r²SCAN+rVV10": -0.73}}]}, "formation_energy_eV_per_formula_unit": {"HSE06": -4.71, "r²SCAN+rVV10": -4.49, "rev-vdW-DF2": -3.9}}, "formation_energy_when_neutral_eV": {"caution": "Some of these results are doubtful; see the notes after them.", "from O₂ gas and solid Se (P3_121)": {"HSE06": -4.04, "r²SCAN+rVV10": -4.49, "rev-vdW-DF2": -4.82}, "on the two limits": "They are lower bounds, since a guest's own compounds with the host's elements may form first, which can raise them by several eV.", "Zr-rich, with O from O₂ gas": {"HSE06": -6.39, "r²SCAN+rVV10": -6.73, "rev-vdW-DF2": -6.76}, "Se-rich, with O from O₂ gas": {"HSE06": -4.04, "r²SCAN+rVV10": -4.49, "rev-vdW-DF2": -4.82}, "notes_on_the_results": {"caution": ["The defect overlaps its images, so this value depends on the cell's size. In r²SCAN+rVV10 it moves by +0.16 eV from Γ to the zone's boundary. At the charge 0 the same atoms were 0.2 eV lower as another defect, in HSE06, which isn't counted."]}}, "charge_with_the_Fermi_level_at_mid_gap": {"HSE06": "0", "screened hybrid": "0 or -2", "r²SCAN+rVV10": "0 or -2", "rev-vdW-DF2": "0 or -1"}, "charges_stable_within_the_gap": {"HSE06": [0, -2], "screened hybrid": [0, -2]}, "charge_transition_levels": [{"transition": "(+2/0)", "caution": "Some of these results are doubtful; see the notes after them.", "from_the_vacuum_eV": {"HSE06": -6.63, "screened hybrid": -6.7, "r²SCAN+rVV10": -6.68, "rev-vdW-DF2": -6.6, "r²SCAN+rVV10 with spin–orbit coupling": -6.68}, "above_the_valence_band_eV": {"HSE06": -0.45, "screened hybrid": -0.21, "r²SCAN+rVV10": -0.69, "rev-vdW-DF2": -0.84, "r²SCAN+rVV10 with spin–orbit coupling": -0.84}, "below_the_conduction_band_eV": {"HSE06": 1.66, "screened hybrid": 2.03, "r²SCAN+rVV10": 1.53, "rev-vdW-DF2": 1.3, "r²SCAN+rVV10 with spin–orbit coupling": 1.53}, "notes_on_the_results": {"caution": ["In HSE06 and the screened hybrid the perfect sheet's own level for trapped holes is deeper than this one or within 0.2 eV of it, so in this step the defect holds them little better, if at all. At the charge +2 the same atoms were 1.0 eV lower as another defect, in r²SCAN+rVV10's rough search, which isn't counted. At the charge 0 the same atoms were 0.2 eV lower as another defect, in HSE06, which isn't counted."]}}, {"transition": "(0/-1)", "caution": "Some of these results are doubtful; see the notes after them.", "from_the_vacuum_eV": {"HSE06": -5.17, "screened hybrid": -5.34, "r²SCAN+rVV10": -5.47, "rev-vdW-DF2": -5.62, "r²SCAN+rVV10 with spin–orbit coupling": -5.61}, "above_the_valence_band_eV": {"HSE06": 1.01, "screened hybrid": 1.15, "r²SCAN+rVV10": 0.51, "rev-vdW-DF2": 0.15, "r²SCAN+rVV10 with spin–orbit coupling": 0.22}, "below_the_conduction_band_eV": {"HSE06": 0.2, "screened hybrid": 0.67, "r²SCAN+rVV10": 0.33, "rev-vdW-DF2": 0.31, "r²SCAN+rVV10 with spin–orbit coupling": 0.47}, "notes_on_the_results": {"caution": ["A carrier spreads over the cell at one of the two charges, so this value depends on the cell's size. In r²SCAN+rVV10 it moves by +0.14 eV from Γ to the zone's boundary. At the charge 0 the same atoms were 0.2 eV lower as another defect, in HSE06, which isn't counted. In HSE06 the charge -1 is never the lowest (negative U)."]}}, {"transition": "(-1/-2)", "caution": "Some of these results are doubtful; see the notes after them.", "from_the_vacuum_eV": {"HSE06": -5.75, "screened hybrid": -5.75, "r²SCAN+rVV10": -5.58, "rev-vdW-DF2": -5.35, "r²SCAN+rVV10 with spin–orbit coupling": -5.44}, "above_the_valence_band_eV": {"HSE06": 0.43, "screened hybrid": 0.74, "r²SCAN+rVV10": 0.41, "rev-vdW-DF2": 0.41, "r²SCAN+rVV10 with spin–orbit coupling": 0.4}, "below_the_conduction_band_eV": {"HSE06": 0.78, "screened hybrid": 1.08, "r²SCAN+rVV10": 0.43, "rev-vdW-DF2": 0.05, "r²SCAN+rVV10 with spin–orbit coupling": 0.29}, "notes_on_the_results": {"caution": ["A carrier spreads over the cell, so this is a shallow, band-like level whose depth is mostly set by the cell's size, above all in the screened hybrid. In r²SCAN+rVV10 it moves by -0.17 eV from Γ to the zone's boundary. In HSE06 the charge -1 is never the lowest (negative U)."]}}, {"transition": "(0/-2)", "caution": "Some of these results are doubtful; see the notes after them.", "from_the_vacuum_eV": {"HSE06": -5.46, "screened hybrid": -5.55, "r²SCAN+rVV10": -5.53, "rev-vdW-DF2": -5.48, "r²SCAN+rVV10 with spin–orbit coupling": -5.52}, "above_the_valence_band_eV": {"HSE06": 0.72, "screened hybrid": 0.95, "r²SCAN+rVV10": 0.46, "rev-vdW-DF2": 0.28, "r²SCAN+rVV10 with spin–orbit coupling": 0.31}, "below_the_conduction_band_eV": {"HSE06": 0.49, "screened hybrid": 0.87, "r²SCAN+rVV10": 0.38, "rev-vdW-DF2": 0.18, "r²SCAN+rVV10 with spin–orbit coupling": 0.38}, "notes_on_the_results": {"caution": ["At the charge 0 the same atoms were 0.2 eV lower as another defect, in HSE06, which isn't counted."]}}], "agreement_of_the_methods": "HSE06, r²SCAN+rVV10 and rev-vdW-DF2 agree on the sign of the formation energy from the elements, and span 0.78 eV, or 16% of the largest. HSE06, screened hybrid, r²SCAN+rVV10 and rev-vdW-DF2 agree on its charge at mid-gap, though a level lies close to there. From the vacuum, the 4 functionals' (+2/0) levels span 0.10 eV, or 8% of HSE06's gap. From the vacuum, the 4 functionals' (0/-1) levels span 0.45 eV, or 37% of HSE06's gap. From the vacuum, the 4 functionals' (-1/-2) levels span 0.40 eV, or 33% of HSE06's gap. From the vacuum, the 4 functionals' (0/-2) levels span 0.09 eV, or 7% of HSE06's gap.", "states": [{"charge": 2, "method": "HSE06", "net_spin_μB": 0, "structure": "One Se lies 0.35 Å outwards and 1.06 Å sideways from a site of Se, with 1 Se at 2.36 Å and 2 Zr at 2.69 and 2.89 Å. From it, that site's other neighbours are 1 Zr at 4.09 Å. One O lies 1.04 Å inwards and 0.06 Å sideways from a site of Se, with 3 Zr at 2.11 (×2) and 2.13 Å. One O lies 1.75 Å inwards and 1.21 Å sideways from a site of Se, with 1 Se at 1.89 Å and 2 Zr at 2.07 and 2.10 Å. Those two sites are 3.80 Å apart, in one plane of atoms. Of the host's atoms, these have drawn together: Zr–Zr from 3.79 to 3.42 Å. Of the host's atoms, these have drawn apart: Se–Zr from 2.69 to 3.40 Å. The sheet bends by 0.2 Å across the cell.", "Bader_charges_e": ["Se -0.45", "O -1.34", "O -1.21"], "one_electron_levels_in_the_gap_eV": {"HSE06": [], "r²SCAN+rVV10 with spin–orbit coupling": []}, "charge_correction_eV": 1.67, "nearest_atoms": ["Se 2.34 0.05 1.74", "O -2.53 0.25 0.39", "O 0.19 -0.30 -0.35", "Se -0.63 -1.09 -1.86", "Zr -0.93 1.44 -0.30", "Zr 1.40 -1.99 -0.07", "Zr -4.33 1.21 -0.16", "Zr -2.61 -1.84 -0.02", "Se 4.69 0.04 1.56", "Zr 3.21 1.37 -0.43", "Se -4.49 -0.97 -1.74", "Se 1.18 2.40 -1.75", "Se -2.63 2.54 -1.86", "Se -0.61 -2.91 1.47", "Se 3.26 -3.18 1.44", "Se 3.20 -0.96 -1.76", "Se 3.20 3.46 1.30", "Se -0.62 3.33 1.38", "Se -4.34 3.38 1.46", "Se -6.20 0.21 1.47", "Se -4.39 -2.99 1.52", "Zr 5.11 -2.14 -0.22"], "next_states_found": [{"higher_by_eV": {"HSE06": 0.05}, "net_spin_μB": 0, "structure": "One Se lies 0.62 Å outwards and 1.18 Å sideways from a site of Se, with 1 Se at 2.36 Å and 2 Zr at 2.69 and 2.97 Å. From it, that site's other neighbours are 1 Zr at 4.19 Å. One O lies 0.90 Å inwards and 0.10 Å sideways from a site of Se, with 3 Zr at 2.10 and 2.13 (×2) Å. One O lies 1.67 Å inwards and 0.89 Å sideways from a site of Se, with 1 Se at 1.91 Å and 2 Zr at 2.08 and 2.13 Å. Those two sites are 3.81 Å apart. Of the host's atoms, these have drawn together: Zr–Zr from 3.79 to 3.41 Å. Of the host's atoms, these have drawn apart: Se–Zr from 2.69 to 3.40 Å. The sheet bends by 0.2 Å across the cell."}]}, {"charge": 0, "method": "HSE06", "net_spin_μB": 0, "structure": "One Se lies 0.51 Å beyond the sheet's outer plane of atoms, bridging two atoms, with 1 Se at 2.37 Å and 2 Zr at 2.63 and 2.90 Å. One O lies 0.98 Å inwards and 0.10 Å sideways from a site of Se, with 3 Zr at 2.10 Å. One O lies 0.44 Å inwards and 0.96 Å sideways from a site of Se, with 2 Zr at 1.92 and 2.01 Å. From it, that site's other neighbours are 1 Zr at 3.49 Å. Those two sites are 3.79 Å apart, in one plane of atoms. Of the host's atoms, these have drawn together: Zr–Zr from 3.79 to 3.41 Å and Zr–Zr from 3.79 to 3.43 Å.", "Bader_charges_e": ["Se -0.36", "O -1.34", "O -1.24"], "one_electron_levels_in_the_gap_eV": {"HSE06": [], "r²SCAN+rVV10 with spin–orbit coupling": []}, "nearest_atoms": ["Se 2.60 0.05 2.09", "O -2.77 0.07 0.53", "O 0.18 -0.11 1.12", "Zr -0.95 0.99 0.03", "Zr 1.08 -1.75 0.39", "Zr -4.45 1.11 -0.15", "Zr -2.69 -1.93 -0.11", "Se 4.94 -0.03 1.74", "Zr 3.09 1.33 -0.15", "Se -0.69 -1.09 -1.66", "Se -4.67 -1.06 -1.74", "Se -2.72 2.35 -1.72", "Se -0.93 -3.12 1.59", "Se 3.05 -3.26 1.62", "Se 3.06 3.46 1.50", "Se -0.82 3.30 1.50", "Se 1.06 2.21 -1.51", "Se -4.55 3.27 1.47", "Se 2.95 -0.99 -1.45", "Se -6.39 0.10 1.47", "Se -4.56 -3.10 1.49", "Zr 4.87 -2.20 -0.03"], "next_states_found": [{"higher_by_eV": {"HSE06": 0.81}, "net_spin_μB": 2, "structure": "One O lies 0.86 Å inwards and 0.25 Å sideways from a site of Se, with 3 Zr at 1.99 and 2.15 (×2) Å. One O lies 1.08 Å from the sheet's middle plane, in line with a site of Se on the sheet's far side along the normal, with 3 Zr at 2.06 (×2) and 2.09 Å. Of the host's atoms, these have drawn together: Zr–Zr from 3.79 to 3.20 Å and Zr–Zr from 3.79 to 3.34 Å (×2). The sheet bends by 0.3 Å across the cell."}, {"higher_by_eV": {"HSE06": 2.75}, "net_spin_μB": 2, "structure": "One Se lies 0.36 Å outwards and 1.07 Å sideways from a site of Se, with 1 Se at 2.37 Å and 2 Zr at 2.70 and 2.89 Å. From it, that site's other neighbours are 1 Zr at 4.11 Å. One O lies 1.03 Å inwards and 0.06 Å sideways from a site of Se, with 3 Zr at 2.12 (×2) and 2.14 Å. One O lies 1.73 Å inwards and 1.20 Å sideways from a site of Se, with 1 Se at 1.89 Å and 2 Zr at 2.07 and 2.10 Å. Those two sites are 3.79 Å apart, in one plane of atoms. Of the host's atoms, these have drawn together: Zr–Zr from 3.79 to 3.42 Å. Of the host's atoms, these have drawn apart: Se–Zr from 2.69 to 3.39 Å. The sheet bends by 0.2 Å across the cell."}]}, {"charge": -1, "method": "HSE06", "net_spin_μB": 1, "structure": "One O lies 0.88 Å inwards and 0.25 Å sideways from a site of Se, with 3 Zr at 1.99 and 2.15 (×2) Å. One O lies 1.07 Å from the sheet's middle plane, in line with a site of Se on the sheet's far side along the normal, with 3 Zr at 2.06 (×2) and 2.09 Å. Of the host's atoms, these have drawn together: Zr–Zr from 3.79 to 3.20 Å and Zr–Zr from 3.79 to 3.34 Å (×2). The sheet bends by 0.3 Å across the cell.", "Bader_charges_e": ["O -1.30", "O -1.25"], "holes_spread_over_the_cell": 1, "one_electron_levels_in_the_gap_eV": {"HSE06": [], "r²SCAN+rVV10 with spin–orbit coupling": []}, "charge_correction_eV": 0.44, "nearest_atoms": ["O 1.01 0.59 0.77", "O -1.01 -0.59 1.24", "Zr 2.57 1.48 -0.08", "Zr 0.62 -1.49 0.36", "Zr -0.98 1.28 0.36", "Zr -2.72 -1.57 0.52", "Se -1.01 -3.22 1.85", "Se -3.29 0.74 1.84", "Se -1.18 -0.68 -1.55", "Se 2.63 -0.74 -1.55", "Se 0.67 2.65 -1.55", "Se 4.56 0.51 1.51", "Se 2.73 3.69 1.51", "Se -1.06 3.72 1.66", "Se 2.69 -2.78 1.66"]}, {"charge": -2, "method": "HSE06", "net_spin_μB": 0, "structure": "One O lies 0.89 Å inwards and 0.26 Å sideways from a site of Se, with 3 Zr at 1.99 and 2.15 (×2) Å. One O lies 1.05 Å from the sheet's middle plane, in line with a site of Se on the sheet's far side along the normal, with 3 Zr at 2.06 (×2) and 2.09 Å. Of the host's atoms, these have drawn together: Zr–Zr from 3.79 to 3.20 Å and Zr–Zr from 3.79 to 3.34 Å (×2). The sheet bends by 0.3 Å across the cell.", "Bader_charges_e": ["O -1.31", "O -1.25"], "one_electron_levels_in_the_gap_eV": {"HSE06": [], "r²SCAN+rVV10 with spin–orbit coupling": []}, "charge_correction_eV": 1.64, "nearest_atoms": ["O 1.01 0.58 0.74", "O -1.01 -0.58 1.20", "Zr 2.57 1.49 -0.10", "Zr 0.62 -1.49 0.33", "Zr -0.98 1.28 0.33", "Zr -2.72 -1.57 0.49", "Se -1.02 -3.21 1.84", "Se -3.29 0.73 1.84", "Se -1.19 -0.68 -1.58", "Se 2.63 -0.74 -1.57", "Se 0.67 2.65 -1.57", "Se 4.55 0.51 1.49", "Se 2.72 3.69 1.49", "Se 2.68 -2.76 1.65", "Se -1.05 3.71 1.65"]}], "lowest_neutral_shapes_of_the_search": [{"method": "r²SCAN+rVV10, roughly, in the small cell", "above_the_lowest_eV": 0.0, "net_spin_μB": 0, "structure": "One Se lies 0.51 Å beyond the sheet's outer plane of atoms, bridging two atoms, with 1 Se at 2.39 Å and 2 Zr at 2.64 and 2.88 Å. One O lies 0.93 Å inwards and 0.09 Å sideways from a site of Se, with 3 Zr at 2.09 (×2) and 2.12 Å. One O lies 0.45 Å inwards and 0.96 Å sideways from a site of Se, with 2 Zr at 1.94 and 2.03 Å. From it, that site's other neighbours are 1 Zr at 3.48 Å. Those two sites are 3.79 Å apart, in one plane of atoms. Of the host's atoms, these have drawn together: Zr–Zr from 3.79 to 3.40 Å."}, {"method": "r²SCAN+rVV10, roughly, in the small cell", "above_the_lowest_eV": 0.4, "net_spin_μB": 0, "structure": "One O lies 1.07 Å inwards from a site of Se, with 3 Zr at 2.10 and 2.13 (×2) Å. One O lies 0.57 Å from the sheet's middle plane, with 1 Se at 1.88 Å and 3 Zr at 2.23 (×2) and 2.34 Å. Of the host's atoms, these have drawn apart: Se–Zr from 2.69 to 3.91 Å. The sheet bends by 0.1 Å across the cell."}, {"method": "r²SCAN+rVV10, roughly, in the small cell", "above_the_lowest_eV": 0.49, "net_spin_μB": 0, "structure": "One O lies 0.84 Å inwards and 0.16 Å sideways from a site of Se, with 3 Zr at 2.05, 2.10 and 2.18 Å. One O lies 0.99 Å from the sheet's middle plane, in a hollow, with 3 Zr at 2.05 (×2) and 2.31 Å. Of the host's atoms, these have drawn together: Se–Se from 3.79 to 2.40 Å, Zr–Zr from 3.79 to 3.21 Å and Zr–Zr from 3.79 to 3.33 Å. Of the host's atoms, these have drawn apart: Se–Zr from 2.69 to 3.52 Å and Se–Zr from 2.69 to 3.54 Å."}, {"method": "r²SCAN+rVV10, roughly, in the small cell", "above_the_lowest_eV": 0.55, "net_spin_μB": 0, "structure": "One O lies 0.87 Å inwards from a site of Se, with 3 Zr at 2.09 (×2) and 2.20 Å. One O lies 1.20 Å from the sheet's middle plane, in a hollow, with 1 Se at 1.93 Å and 2 Zr at 2.10 Å. Of the host's atoms, these have drawn apart: Se–Zr from 2.69 to 3.40 Å."}], "the_same_neutral_atoms_as_another_defect": {"lower_by_eV": {"HSE06": 0.19, "r²SCAN+rVV10": 0.19}, "method": "HSE06", "net_spin_μB": 0, "structure": "One Se lies 1.25 Å beyond the sheet's outer plane of atoms, bridging two atoms, with 1 Se at 2.32 Å and 1 Zr at 2.63 Å. One O lies 1.01 Å inwards and 0.05 Å sideways from a site of Se, with 3 Zr at 2.10 (×2) and 2.15 Å. One O lies 0.99 Å inwards and 0.26 Å sideways from a site of Se, with 3 Zr at 2.08 (×2) and 2.17 Å. Those two sites are 3.79 Å apart, in one plane of atoms. The sheet bends by 0.2 Å across the cell."}, "run_times": ["r²SCAN+rVV10 single point in our DFT code (36 atoms): 15 s on 4 vCPUs (AMD EPYC).", "r²SCAN+rVV10 rough relaxations of the search, up to eight in turn, in our DFT code, 19 runs (37 atoms): 101 to 1,592 s each on 4 vCPUs (AMD EPYC, Intel Xeon).", "relaxations with a learned potential, and not DFT (37 atoms): 18 s on one shared H100.", "relaxations with the learned potential PET-MAD, and not DFT (37 atoms): 98 s on 16 vCPUs (AMD EPYC).", "r²SCAN+rVV10 single point in our DFT code, 6 runs (108 to 109 atoms): 52 to 179 s each on 16 vCPUs (AMD EPYC, Intel Xeon).", "r²SCAN+rVV10 relaxation in our DFT code, 11 runs (109 atoms): 144 to 800 s each on 16 vCPUs (AMD EPYC, Intel Xeon).", "HSE06 single point in our DFT code (108 atoms): 17 s on one H200.", "HSE06 relaxation in our DFT code, 12 runs (109 atoms): 18 to 74 s each on one H100.", "r²SCAN+rVV10 search for a lower electronic state in our DFT code, 6 runs (109 atoms): 296 to 935 s each on 16 vCPUs (AMD EPYC, Intel Xeon).", "HSE06 search for a lower electronic state in our DFT code, 6 runs (109 atoms): 72 to 109 s each on one H100.", "screened hybrid single point in our DFT code (108 atoms): 40 s on one H200.", "screened hybrid single point with a search for a lower electronic state in our DFT code, 4 runs (109 atoms): 77 to 243 s each on one H100.", "rev-vdW-DF2 single point in our DFT code (108 atoms): 76 s on 16 vCPUs (AMD EPYC).", "rev-vdW-DF2 relaxation with a search for a lower electronic state in our DFT code, 4 runs (109 atoms): 144 to 375 s each on 16 vCPUs (AMD EPYC, Intel Xeon).", "r²SCAN+rVV10 spin–orbit single point in our DFT code (108 atoms): 14 s on one H200.", "r²SCAN+rVV10 spin–orbit single point with a search for a lower electronic state in our DFT code, 4 runs (109 atoms): 30 to 70 s each on one H100."]}